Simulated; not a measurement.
{"material": "amorphous SiO₂/largely crystalline HfO₂ with an oxide layer of Ga, at 10.9×10¹⁴ cations/cm²", "family": "thinner and thicker dipole layers between amorphous silica and largely crystalline hafnia", "design": {"dopant": "Ga", "codopant": null, "share": 50, "cations": 12}, "added_cations_1e14_per_cm2": {"Ga": 10.88}, "method": "Learned potentials made this structure. NEP89 quenched the two films, and PET-MAD relaxed them, and then, with every mass set to 25 u, melted the middle of the stack at 5000 K, held it at 3200 K for 4.5 ps, cooled it to 1400 K in 9 ps and then to 100 K, and relaxed it. r²SCAN at 500 eV (PAW, Γ point, dipole correction) then relaxed it for up to 12 steps, towards 0.12 eV/Å. Atoms tagged 0 stayed where the potentials put them, and those tagged 2 moved as one body. The undoped stacks' and crystalline oxides' values were calculated beforehand in the DFT code, with the same PAW files. A threshold shift is the vacuum step of a blank, which is the same stack with a layer of HfO₂, less this stack's. The blank's layer has as many cations as this one. What HSE06 adds to the blank is taken from a blank with eight. No cell was tested for whether bonds still join the silica to the hafnia.", "check_against_measurements": "At this dose the method failed its check. With La, Al and Y, mean shifts from the blank were 0.37 V off, where predicting no shift gives 0.29, though the three came out in the measured order. From the stack with no layer, which wasn't the check's zero, they were 0.20 V off. The measured values were interpolated or scaled from other doses, and the other elements and quantities are unchecked at this one. No measured shift was compared for Ga.", "limits": "There is no silicon channel, gate metal or fixed charge, and the layer was put at the interface by hand. The potentials have no explicit long-range electrostatics. PET-MAD's energies favour large dipoles more than r²SCAN's do, so it probably exaggerates differences between layers. The slab's free faces can set its gap. The melt's height is fixed by an assumed volume for each oxide, which the added thickness mostly repeats.", "note": "This is one small glass. Its step scatters from glass to glass by 0.6 to 1.2 V, depending on the layer, so only the mean of many is a prediction. A state's shares are as the DFT code divides it among the atoms, and another division would give other shares.", "zero_of_the_shifts": "The blank only adds HfO₂ to HfO₂, which should shift nothing, yet its vacuum step lies 0.41 ± 0.05 V from that of the stack with no layer, for an unknown cause. So the zero of these shifts is unsure by about that much, and those from the blank were mostly more negative than the measured ones.", "threshold_shift_of_all_cells_V": {"mean": 0.132, "standard_error": 0.076, "cells": 128, "mean_from_the_stack_with_no_layer": 0.542}, "r2SCAN": {"vacuum_step_hafnia_less_silica_eV": -1.951, "slab_gap_eV": 3.546, "highest_filled_state_shares": {"O": 0.96, "Si": 0.03, "Hf": 0.0, "Ga": 0.01}, "lowest_empty_state_shares": {"O": 0.58, "Si": 0.01, "Hf": 0.14, "Ga": 0.28}, "threshold_shift_V": 0.401, "largest_force_left_eV_per_angstrom": 0.105, "dopants": {"Ga": {"effective_coordination_number": 3.97, "oxygen_bond_angstrom": 1.853, "share_of_its_oxygens_on_Si": 0.26, "share_of_its_oxygens_on_Hf": 0.65}}, "Si_O_Si_bridges": 43, "oxygens_on_one_Si": 10, "O_O_bonds": 0}, "structure_from_the_learned_potentials": {"cell_angstrom": [10.5, 10.5, 30.0], "elements": "O Si O Si O O O Si O O Si Si O O Si Si O Si O Si O O O O O O Si O O Si Si O Si O O O O O O O O O Si O Si Si Si Si O O O O O O O O Si Si O O O O Si Si O O Si O O O O Si O O Hf O Hf O O O O O O O Hf Hf O Hf O O O O O O O O O O O Hf O Hf O O O Hf Hf O Hf O Hf O O O O Hf O O O O O Hf Hf Hf O Hf O Hf O O O O O Hf Hf O Hf Hf Hf O Hf O Hf O O O O Ga Ga O Ga O Ga O O O Ga Ga O O O O O Ga O Ga Ga O O O Ga Ga O Ga", "tags": "100110101110011100010110001110011100100000011001011110001000101100111110121121111111111222122111222222212111222122212121222111112221211222211122111111111111111111111111111111", "positions_angstrom": [[5.935, 1.449, 12.343], [8.084, 5.656, 6.75], [2.458, 1.23, 7.947], [7.4, 3.642, 14.662], [4.306, 6.217, 10.117], [4.621, 7.228, 5.655], [2.366, 3.343, 9.971], [8.967, 0.831, 7.335], [4.061, 7.477, 12.453], [5.645, 8.272, 10.461], [2.968, 3.541, 11.469], [7.81, 8.662, 6.952], [7.625, 8.585, 8.585], [8.4, 7.119, 10.607], [5.111, 7.035, 11.283], [6.618, 9.236, 9.684], [8.011, 5.58, 8.379], [2.859, 3.557, 5.917], [8.404, 7.239, 6.423], [8.007, 7.086, 12.182], [5.014, 1.647, 7.393], [8.599, 8.432, 12.869], [6.208, 4.706, 14.541], [6.356, 9.006, 6.32], [0.539, 3.223, 8.115], [4.599, 8.04, 8.119], [5.194, 2.071, 11.061], [8.921, 4.624, 10.704], [6.415, 6.638, 12.199], [5.016, 5.669, 6.069], [3.93, 6.607, 8.545], [7.257, 10.139, 10.867], [1.228, 7.389, 9.445], [2.701, 4.761, 12.445], [9.648, 1.973, 6.386], [4.716, 5.544, 7.647], [1.343, 0.825, 10.319], [10.43, 6.488, 9.103], [6.643, 5.344, 5.985], [5.637, 10.237, 8.908], [2.336, 6.854, 8.303], [2.965, 3.714, 7.529], [6.07, 1.26, 8.54], [4.592, 3.507, 11.4], [2.575, 0.801, 11.373], [10.417, 3.417, 6.596], [4.815, 8.59, 6.589], [9.384, 9.851, 12.615], [9.85, 0.458, 8.629], [9.898, 9.821, 11.085], [8.266, 0.466, 13.004], [8.217, 3.467, 13.257], [1.574, 7.266, 11.032], [3.967, 4.629, 5.322], [7.546, 1.38, 7.893], [0.984, 8.976, 9.194], [6.817, 0.097, 12.386], [3.644, 0.997, 6.804], [3.87, 9.921, 6.374], [9.304, 4.615, 6.366], [3.99, 1.065, 10.601], [1.226, 3.705, 5.614], [8.98, 5.912, 9.665], [9.143, 4.493, 12.344], [8.76, 9.914, 6.547], [3.258, 1.998, 5.558], [0.233, 10.272, 9.781], [2.696, 9.952, 12.195], [6.154, 2.249, 9.793], [8.77, 5.937, 12.994], [0.212, 9.405, 16.186], [2.073, 2.758, 8.481], [6.908, 6.742, 18.907], [3.156, 9.029, 22.856], [4.676, 8.468, 14.228], [8.335, 7.428, 20.97], [1.404, 7.915, 23.141], [9.852, 1.928, 18.849], [1.026, 0.014, 19.828], [1.124, 2.361, 20.997], [1.187, 7.896, 20.948], [6.009, 4.4, 17.187], [7.022, 4.199, 19.733], [6.916, 2.246, 15.346], [2.995, 1.489, 20.43], [3.225, 5.287, 19.513], [0.645, 4.164, 17.305], [10.155, 0.002, 24.244], [8.403, 4.099, 24.67], [4.902, 4.099, 24.678], [1.302, 5.271, 20.188], [8.406, 1.294, 24.619], [1.406, 9.353, 24.668], [3.221, 7.357, 19.38], [2.361, 5.258, 15.089], [4.877, 2.184, 20.826], [10.154, 9.029, 22.855], [8.403, 9.351, 24.67], [4.904, 6.542, 24.62], [3.156, 5.249, 24.246], [10.151, 1.252, 22.659], [3.156, 10.498, 24.247], [1.401, 6.543, 24.613], [8.201, 10.378, 20.268], [1.4, 1.295, 24.617], [9.922, 0.865, 20.642], [10.194, 6.628, 20.502], [8.501, 4.215, 15.902], [6.654, 10.5, 24.246], [3.157, 3.779, 22.855], [8.402, 2.664, 23.144], [9.451, 5.078, 19.239], [6.65, 3.78, 22.857], [3.156, 1.252, 22.664], [4.905, 9.35, 24.674], [0.525, 3.59, 19.29], [6.649, 6.503, 22.664], [4.999, 7.032, 15.464], [6.652, 9.031, 22.854], [8.632, 6.787, 16.92], [10.154, 6.502, 22.66], [8.403, 7.915, 23.144], [6.653, 5.248, 24.248], [1.663, 8.727, 19.105], [2.614, 3.172, 19.22], [7.791, 8.714, 19.228], [4.719, 5.097, 20.68], [6.454, 5.956, 20.707], [1.407, 4.101, 24.67], [3.155, 6.502, 22.663], [4.908, 1.293, 24.622], [8.559, 2.458, 21.081], [8.405, 6.54, 24.614], [4.624, 5.066, 15.707], [7.836, 5.268, 17.823], [10.155, 3.777, 22.855], [4.904, 7.912, 23.145], [1.406, 2.664, 23.143], [10.155, 5.249, 24.243], [2.09, 0.546, 15.426], [6.822, 2.3, 20.157], [3.447, 10.081, 19.924], [4.903, 2.662, 23.147], [6.653, 1.254, 22.662], [4.523, 1.321, 17.429], [4.602, 10.108, 15.48], [5.441, 7.774, 21.043], [3.667, 1.356, 15.645], [1.972, 9.186, 15.809], [0.166, 4.204, 12.571], [9.855, 8.087, 17.06], [4.225, 3.038, 15.521], [1.746, 5.638, 16.754], [3.424, 5.323, 17.521], [6.028, 9.449, 13.176], [9.945, 8.166, 19.064], [1.539, 4.238, 13.735], [4.513, 8.605, 19.806], [1.106, 7.211, 17.414], [8.42, 9.657, 17.584], [0.805, 2.81, 14.731], [5.784, 9.215, 18.572], [7.131, 1.81, 18.205], [0.36, 0.893, 14.876], [2.57, 8.292, 14.312], [2.314, 8.198, 12.373], [5.88, 2.526, 16.833], [2.45, 2.167, 12.289], [0.14, 10.198, 13.551], [2.91, 9.258, 17.444], [4.648, 9.971, 17.342], [8.719, 0.961, 17.597], [9.628, 1.545, 16.138], [10.111, 3.337, 15.996]]}, "structure_after_r2SCAN": {"cell_angstrom": [10.5, 10.5, 30.0], "elements": "O Si O Si O O O Si O O Si Si O O Si Si O Si O Si O O O O O O Si O O Si Si O Si O O O O O O O O O Si O Si Si Si Si O O O O O O O O Si Si O O O O Si Si O O Si O O O O Si O O Hf O Hf O O O O O O O Hf Hf O Hf O O O O O O O O O O O Hf O Hf O O O Hf Hf O Hf O Hf O O O O Hf O O O O O Hf Hf Hf O Hf O Hf O O O O O Hf Hf O Hf Hf Hf O Hf O Hf O O O O Ga Ga O Ga O Ga O O O Ga Ga O O O O O Ga O Ga Ga O O O Ga Ga O Ga", "tags": "100110101110011100010110001110011100100000011001011110001000101100111110121121111111111222122111222222212111222122212121222111112221211222211122111111111111111111111111111111", "positions_angstrom": [[5.906, 1.332, 12.383], [8.084, 5.656, 6.75], [2.458, 1.23, 7.947], [7.176, 3.375, 14.46], [4.284, 6.156, 10.097], [4.621, 7.228, 5.655], [2.385, 3.287, 9.973], [8.967, 0.831, 7.335], [4.037, 7.422, 12.39], [5.656, 8.196, 10.435], [2.979, 3.497, 11.461], [7.81, 8.662, 6.952], [7.625, 8.585, 8.585], [8.377, 7.024, 10.602], [5.1, 6.966, 11.248], [6.597, 9.209, 9.68], [8.011, 5.58, 8.379], [2.859, 3.557, 5.917], [8.404, 7.239, 6.423], [7.97, 6.919, 12.16], [5.014, 1.647, 7.393], [8.555, 8.254, 12.856], [5.959, 4.413, 14.359], [6.356, 9.006, 6.32], [0.539, 3.223, 8.115], [4.599, 8.04, 8.119], [5.186, 1.988, 11.104], [8.917, 4.533, 10.609], [6.373, 6.506, 12.174], [5.016, 5.669, 6.069], [3.93, 6.607, 8.545], [7.206, 10.06, 10.915], [1.225, 7.389, 9.427], [2.576, 4.703, 12.399], [9.648, 1.973, 6.386], [4.716, 5.544, 7.647], [1.29, 0.769, 10.403], [10.43, 6.488, 9.103], [6.643, 5.344, 5.985], [5.637, 10.237, 8.908], [2.336, 6.854, 8.303], [2.965, 3.714, 7.529], [6.07, 1.26, 8.54], [4.596, 3.434, 11.466], [2.55, 0.749, 11.418], [10.417, 3.417, 6.596], [4.815, 8.59, 6.589], [9.323, 9.659, 12.556], [9.85, 0.458, 8.629], [9.802, 9.718, 11.021], [8.252, 0.285, 13.049], [8.02, 3.29, 13.061], [1.549, 7.242, 11.01], [3.967, 4.629, 5.322], [7.546, 1.38, 7.893], [0.984, 8.976, 9.194], [6.772, -0.032, 12.447], [3.644, 0.997, 6.804], [3.87, 9.921, 6.374], [9.304, 4.615, 6.366], [3.958, 1.014, 10.639], [1.226, 3.705, 5.614], [8.996, 5.868, 9.641], [9.043, 4.302, 12.24], [8.76, 9.914, 6.547], [3.258, 1.998, 5.558], [0.197, 10.242, 9.785], [2.687, 9.918, 12.274], [6.136, 2.201, 9.833], [8.733, 5.742, 12.939], [0.011, 9.045, 16.124], [2.073, 2.758, 8.481], [6.542, 6.349, 18.684], [2.758, 8.487, 22.651], [4.621, 8.243, 14.214], [7.956, 6.925, 20.757], [1.006, 7.373, 22.937], [9.552, 1.481, 18.65], [0.737, -0.421, 19.652], [0.742, 1.889, 20.812], [0.819, 7.431, 20.758], [5.767, 4.062, 16.999], [6.696, 3.799, 19.534], [6.731, 1.962, 15.144], [2.624, 1.02, 20.242], [2.868, 4.844, 19.408], [0.393, 3.794, 17.155], [9.756, -0.54, 24.04], [8.005, 3.557, 24.466], [4.504, 3.557, 24.473], [0.921, 4.808, 20.06], [8.008, 0.751, 24.414], [1.008, 8.811, 24.463], [2.873, 6.914, 19.239], [2.208, 4.928, 14.991], [4.502, 1.726, 20.644], [9.755, 8.487, 22.65], [8.005, 8.809, 24.465], [4.506, 6.0, 24.416], [2.757, 4.707, 24.042], [9.753, 0.71, 22.455], [2.758, 9.956, 24.042], [1.003, 6.001, 24.408], [7.929, 9.82, 20.091], [1.002, 0.753, 24.412], [9.573, 0.385, 20.423], [9.831, 6.174, 20.3], [8.275, 3.937, 15.703], [6.256, 9.958, 24.042], [2.758, 3.237, 22.651], [8.004, 2.122, 22.94], [9.11, 4.654, 19.004], [6.252, 3.238, 22.652], [2.758, 0.71, 22.46], [4.506, 8.808, 24.469], [0.2, 3.146, 19.11], [6.251, 5.961, 22.46], [4.849, 6.735, 15.392], [6.254, 8.489, 22.65], [8.289, 6.503, 16.751], [9.756, 5.959, 22.455], [8.005, 7.373, 22.939], [6.254, 4.706, 24.044], [1.343, 8.274, 18.923], [2.256, 2.746, 19.061], [7.496, 8.275, 18.932], [4.392, 4.602, 20.492], [6.104, 5.543, 20.48], [1.009, 3.559, 24.465], [2.757, 5.96, 22.458], [4.509, 0.751, 24.418], [8.157, 1.938, 20.86], [8.007, 5.998, 24.409], [4.391, 4.777, 15.549], [7.548, 4.926, 17.615], [9.757, 3.235, 22.65], [4.506, 7.37, 22.941], [1.008, 2.121, 22.938], [9.757, 4.707, 24.039], [1.856, 0.26, 15.45], [6.432, 1.921, 19.92], [3.17, 9.658, 19.737], [4.505, 2.12, 22.942], [6.254, 0.712, 22.458], [4.25, 1.072, 17.35], [4.398, 9.867, 15.43], [5.032, 7.276, 20.852], [3.427, 1.074, 15.551], [1.759, 8.884, 15.689], [0.03, 3.888, 12.502], [9.607, 7.698, 16.869], [4.046, 2.714, 15.333], [1.538, 5.238, 16.647], [3.198, 4.909, 17.43], [5.998, 9.308, 13.24], [9.626, 7.732, 18.867], [1.436, 3.912, 13.604], [4.197, 8.157, 19.589], [0.829, 6.788, 17.283], [8.126, 9.3, 17.348], [0.649, 2.516, 14.626], [5.49, 8.845, 18.425], [6.854, 1.442, 17.992], [0.202, 0.648, 14.76], [2.49, 8.057, 14.24], [2.281, 8.154, 12.347], [5.646, 2.206, 16.61], [2.437, 2.137, 12.319], [0.122, 9.905, 13.471], [2.673, 8.856, 17.323], [4.336, 9.72, 17.3], [8.433, 0.592, 17.349], [9.392, 1.242, 15.946], [9.866, 3.036, 15.809]]}, "run_times": ["melt and quench of 2 cells with the learned potential PET-MAD, 64 runs (174 atoms): 2,351 to 6,699 s each on 4 vCPUs (AMD EPYC, Intel Xeon).", "r²SCAN relaxation, 128 runs (174 atoms): 99 to 1,350 s each on 16 vCPUs (AMD EPYC, Intel Xeon).", "HSE06 single point, 4 runs (174 atoms): 418 to 975 s each on 16 vCPUs (AMD EPYC, Intel Xeon)."]}